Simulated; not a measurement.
{"formula": "Na2Mn2S3", "space_group": "C2/c", "property": "Bader charges", "method": {"name": "r²SCAN, with Bader's analysis of the density", "program": "our DFT code", "known_error": "In our tests on over 100 crystals, our DFT code's and VASP's mean charges of an element differed by 0.01 e in the median, and by about 0.3 e at most, in perchlorates, where our DFT code's match a calculation with all the electrons."}, "notes": ["A Bader charge is not an oxidation state: in a salt it's usually smaller, and in an alloy it also counts how the atoms share the space.", "Our own script averages the atoms' charges, and gives any maximum of the density on a bond between two like atoms of a non-metal or metalloid to those atoms.", "The remaining notes are on the crystal's structure and ground state.", "A non-collinear magnetic order, of which none was calculated, may be lower.", "r²SCAN can choose the wrong magnetic order, or give one to a crystal that really has none."], "caution": "The crystal's structure or ground state is in some doubt; see the notes after the results.", "values": {"mean_charges_e": {"Na": 0.86, "Mn": 1.15, "S": -1.34}, "mean_basin_volumes_Å3": {"Na": 9.6, "Mn": 13.9, "S": 33.6}}, "structure": {"cell": {"a": 14.79, "b": 13.172, "c": 6.804, "beta": 116.92}, "sites": [["Na", "4e", 0, 0.07, 0.25], ["Na", "4e", 0, 0.7824, 0.25], ["Na", "8f", 0.1002, 0.4144, 0.6293], ["Mn", "8f", 0.1878, 0.2386, 0.2627], ["Mn", "8f", 0.2121, 0.0758, 0.7937], ["S", "8f", 0.1129, 0.3841, 0.0494], ["S", "8f", 0.136, 0.2179, 0.5513], ["S", "8f", 0.1496, 0.0757, 0.0707]], "relaxed_in": "r²SCAN", "starting_structure": "a calculated one from the Materials Project"}, "ground_state": {"method": "r²SCAN", "program": "our DFT code", "energy_above_hull_meV_per_atom": 0, "magnetic_order": "antiferromagnetic"}, "notes_on_the_results": {"notes": ["The remaining notes are on the crystal's structure and ground state.", "Without a U, the gap in r²SCAN of a compound with moments on an open d shell can be several times too narrow."]}, "run_times": {"this_property": ["Our DFT code, r²SCAN single point with Bader charges (56 atoms, 48 k-points, spin-polarised): 2.7 min on 16 vCPUs (AMD EPYC)."]}}